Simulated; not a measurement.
{"formula": "C6H6ONBr", "space_group": "P2_1", "property": "orbital make-up of the electronic states", "method": {"name": "r²SCAN+rVV10, with Löwdin's projections of the states", "program": "our DFT code", "known_error": "In our tests on 61 crystals, our DFT code and VASP agreed within 0.05 eV on a centre and 1 point on a share nine times in ten, but another choice of orbitals often changes a share by 10 to 60% of itself, and typically moves a centre by 0.1 eV, or by 0.3 for an early metal's d and 0.7 for a metal's p."}, "notes": ["Our DFT code projects the states on free atoms' orbitals, made orthogonal by Löwdin's method, and our own script averages over energy, so counts and shares are approximate.", "A shell's centre is the mean energy of the middle 80% of its filled states, over all its element's atoms, and its marks are the means around their 10% and 90% points. Its count includes its share of the bonds, so a formally empty shell has one too.", "Energies are from the valence-band top, and states are counted down to −12 eV. A shell may have gaps between its marks, so its centre is a mean and needn't be a level. Weight in a distant band can pull a mark far out, and the centre too.", "The shares of the highest filled and the lowest empty state are means over any states that are degenerate with them. Those within 0.3 eV can differ, since a flatter band nearby can outweigh that state.", "The rest of the states lies in shells that aren't named, such as most elements' outer s, or in no orbital, as between the atoms.", "These states are calculated without spin–orbit coupling, which would split Br 4p.", "The remaining notes are on the crystal's structure and ground state.", "In a crystal of molecules, the gap in r²SCAN+rVV10 was typically 35 to 45% narrower than by G₀W₀ in our tests."], "caution": "Some of these results are doubtful; see the notes after them.", "structure": {"cell": {"a": 3.865, "b": 8.901, "c": 9.002, "beta": 90.59}, "sites": [["C", "2a", 0.0235, 0, 0.3482], ["C", "2a", 0.0566, 0.6372, 0.8787], ["C", "2a", 0.1028, 0.5067, 0.7962], ["C", "2a", 0.1839, 0.6509, 0.0367], ["C", "2a", 0.1884, 0.1258, 0.4054], ["C", "2a", 0.2266, 0.2521, 0.3172], ["H", "2a", 0.0062, 0.3994, 0.5856], ["H", "2a", 0.0424, 0.1646, 0.892], ["H", "2a", 0.2393, 0.4123, 0.8448], ["H", "2a", 0.3375, 0.7541, 0.0454], ["H", "2a", 0.359, 0.3515, 0.3582], ["H", "2a", 0.2483, 0.4412, 0.1052], ["O", "2a", 0.3922, 0.5303, 0.0845], ["N", "2a", 0.1066, 0.2574, 0.1778], ["Br", "2a", 0.3631, 0.1228, 0.603]], "relaxed_in": "r²SCAN+rVV10", "starting_structure": "a measured one from the Crystallography Open Database"}, "values": {"filled_shells": {"C 2p": {"electrons_per_atom": 2.8, "centre_eV": -4.88, "lower_mark_eV": -9.6, "upper_mark_eV": -0.9}, "H 1s": {"electrons_per_atom": 0.7, "centre_eV": -5.74, "lower_mark_eV": -10.8, "upper_mark_eV": -1.7}, "O 2p": {"electrons_per_atom": 4.8, "centre_eV": -3.16, "lower_mark_eV": -8.0, "upper_mark_eV": -0.4}, "N 2p": {"electrons_per_atom": 3.5, "centre_eV": -3.46, "lower_mark_eV": -8.8, "upper_mark_eV": -0.6}, "Br 4p": {"electrons_per_atom": 5.0, "centre_eV": -2.15, "lower_mark_eV": -5.4, "upper_mark_eV": -0.4}}, "shares_within_0.3_eV_of_the_valence_band_top_percent": {"C 2p": 49, "Br 4p": 24, "O 2p": 13, "N 2p": 7, "H 1s": 5, "the rest": 2}, "shares_within_0.3_eV_of_the_conduction_band_bottom_percent": {"C 2p": 66, "N 2p": 25, "H 1s": 2, "Br 4p": 1, "the rest": 6}, "shares_of_the_highest_filled_state_percent": {"C 2p": 41, "Br 4p": 30, "O 2p": 15, "N 2p": 6, "H 1s": 5, "the rest": 2}, "shares_of_the_lowest_empty_state_percent": {"C 2p": 64, "N 2p": 27, "H 1s": 2, "the rest": 7}}, "ground_state": {"method": "r²SCAN+rVV10", "program": "our DFT code", "energy_above_hull_meV_per_atom": 318, "magnetic_order": "none"}, "notes_on_the_results": {"notes": ["What a shell has below the lowest energy that is counted, as in the 2s bands of N, O and F, is left out, so its count can be short. That limit may run through a band here, so the marks and centres of H 1s may depend on it.", "The remaining notes are on the crystal's structure and ground state.", "Its volume ends 7% smaller than in the measured structure from which it began. The calculation leaves out thermal and zero-point expansion.", "Another structure of this formula, in space group Pbca, made of separate C₆H₆ONBr molecules whose atoms are bonded differently, lies 35 meV per atom below the crystal."]}, "run_times": {"this_property": ["Our DFT code, r²SCAN+rVV10 single point with density of states (30 atoms, 63 k-points, 588-point k-mesh for the density of states): 62 s on 16 vCPUs (AMD EPYC)."]}}